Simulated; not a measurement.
{"formula": "Sr3Ir3Zn", "space_group": "Cmcm", "property": "relaxed structure and formation energy", "method": {"name": "r²SCAN", "program": "dft", "known_error": "On alloys and other crystals with few anions or none in our tests, it missed measured formation enthalpies by 0.05 eV per atom and volumes by 1.5% on average. Its competing phases and elements may have used any of our builds. Put on one zero, their energies agreed within 0.13 meV per atom in nine of ten, but about one magnetic run in fifty ended in another state."}, "notes": ["The values with spin–orbit coupling rest on a further run, with no atom moved and the spins started along c. All the others leave it out.", "The hull is built from a list of measured and predicted phases of these elements, in the same method. Most of those were relaxed by a learned potential and then loosely by DFT, which in a few left the potential's cell as it was.", "In our tests the cohesive energies of 22 transition metals missed by 0.4 eV per atom on average, and a compound carries its elements' errors in proportion.", "The states at the Fermi level are averaged over about 0.1 eV.", "A label such as Sr1 counts that element's sites, in the structure's order.", "The formation energy is relative to fcc Sr (ferromagnetic in r²SCAN, unlike the real metal; the moments lower that metal by about 8 meV per Sr atom), fcc Ir and hcp Zn.", "Our list of phases has no other structure of this formula, so none was compared."], "caution": "Some of these results are doubtful; see the notes after them.", "structure": {"cell": {"a": 4.512, "b": 11.048, "c": 13.52}, "sites": [["Sr", "4c", 0, 0.0233, 0.25], ["Sr", "8f", 0, 0.2682, 0.6066], ["Ir", "4c", 0, 0.3406, 0.25], ["Ir", "8f", 0, 0.4419, 0.0856], ["Zn", "4a", 0, 0, 0]], "relaxed_in": "r²SCAN", "before_relaxation": {"source": "a calculated one from the Alexandria database", "space_group": "Cmcm", "cell": {"a": 4.543, "b": 11.102, "c": 13.634}, "sites": [["Sr", "4c", 0, 0.0212, 0.25], ["Sr", "8f", 0, 0.2695, 0.6068], ["Ir", "4c", 0, 0.3361, 0.25], ["Ir", "8f", 0, 0.4411, 0.0856], ["Zn", "4a", 0, 0, 0]]}}, "values": {"formation_energy_eV_per_atom": -0.371, "energy_above_hull_meV_per_atom": 0, "cohesive_energy_eV_per_atom": 4.4, "band_gap_eV": 0.0, "states_at_fermi_level_per_eV_per_atom": 0.54, "unenhanced_sommerfeld_coefficient_mJ_per_K2_per_mol_of_atoms": 1.27, "density_g_per_cm3": 8.92, "volume_Å3_per_atom": 24.07, "magnetic_order": "ferromagnetic", "kind_of_order_is_decided_in_this_method": false, "net_moment_μB_per_formula_unit": 0.18, "formation_energy_with_spin_orbit_eV_per_atom": -0.365, "band_gap_with_spin_orbit_eV": 0.0, "dimensions_of_bonding": 3, "is_polar": false, "nearest_neighbours_Å": {"Ir–Ir": 2.49, "Ir–Zn": 2.62, "Sr–Ir": 3.03}, "neighbours": {"Sr1": "7 Ir (2 at 3.03, 4 at 3.29 and 1 at 3.51 Å), 2 Zn at 3.39 Å and 6 Sr at 3.76 Å", "Sr2": "6 Ir at 3.21 to 3.25 Å, 3 Zn (1 at 3.29 and 2 at 3.70 Å) and 6 Sr (2 at 3.68, 3 at 3.76 and 1 at 3.88 Å)", "Ir1": "2 Ir at 2.49 Å (127° apart) and 7 Sr (2 at 3.03, 4 at 3.21 and 1 at 3.51 Å)", "Ir2": "2 Ir at 2.49 and 2.65 Å, 2 Zn at 2.62 Å and 6 Sr at 3.22 to 3.29 Å", "Zn": "4 Ir at 2.62 Å and 8 Sr (2 at 3.29, 2 at 3.39 and 4 at 3.70 Å) [icosahedron]"}, "lowest_mixture_of_other_formulas": [{"formula": "SrIr", "space_group": "P6_3/mmc", "share_of_atoms": 0.762, "formation_energy_eV_per_atom": -0.361, "structure_is_by_analogy": true}, {"formula": "SrIrZn3", "space_group": "P4/nmm", "share_of_atoms": 0.238, "formation_energy_eV_per_atom": -0.379, "structure_is_from": "OQMD"}], "energy_above_that_mixture_meV_per_atom": -5}, "notes_on_the_results": {"notes": ["DFT reaches this structure both by itself and after a learned potential has taken the relaxation's first steps. No distortion of lower symmetry was looked for, except any that an order of spins or orbitals brings, so the crystal may be unstable against one.", "The magnetic order is undecided, since the lowest states are too close to rank with confidence. DFT often gives a metal weak moments that the real one lacks, so this one's may not be real.", "Its states at the Fermi level have no value with spin–orbit coupling, since the ground state and the further runs with it and without it don't all have the same net moment, which may or may not be the coupling's doing.", "The moments vanish in a run with spin–orbit coupling, so the magnetic order that is given may exist only without it."]}, "run_times": {"relaxation_and_ground_state": ["The learned potential PET-MAD, first guess at the structure, which DFT may not use (14 atoms): 8 s on 4 vCPUs (AMD EPYC).", "r²SCAN single point, 9 runs (14 atoms): from 17 s (96 k-points, light settings) to 2.0 min (96 k-points, spin-polarised, light settings) on 4 vCPUs (AMD EPYC), summing to 7.3 min.", "r²SCAN single point, 5 runs: from 12 s (14 atoms, 288 k-points) to 39 s (14 atoms, 288 k-points, spin-polarised) on 16 vCPUs, summing to 2.1 min.", "r²SCAN relaxation, 2 runs (14 atoms, 128 k-points, 6 steps): 17 s and 45 s (spin-polarised) on 16 vCPUs (AMD EPYC).", "r²SCAN relaxation (14 atoms, 40 k-points, 5 steps): 27 s on 4 vCPUs (AMD EPYC).", "r²SCAN single point with band energies (14 atoms, 288 k-points, bands at 150 k-points, spin-polarised): 60 s on 16 vCPUs (AMD EPYC).", "r²SCAN single point with density of states (14 atoms, 96 k-points, 768-point k-mesh for the density of states, spin-polarised): 36 s on 16 vCPUs (AMD EPYC).", "r²SCAN+SOC single point with density of states, 2 runs (14 atoms, 96 k-points, 768-point k-mesh for the density of states): 2.0 min each on 16 vCPUs (AMD EPYC).", "r²SCAN+SOC single point with density of states (14 atoms, 96 k-points, 768-point k-mesh for the density of states): 11 min on 32 vCPUs (AMD EPYC).", "Together these used 8.6 vCPU-hours."]}}